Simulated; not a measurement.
{"formula": "ZrS2", "space_group": "P6_3/mmc", "property": "band gap", "method": {"name": "HSE06, without phonons or spin–orbit coupling, but for the values that name the coupling", "program": "dft", "known_error": "In our tests on 150 semiconductors to which it gave 1 to 4 eV, HSE06 missed the measured gap by 0.3 eV on average, and was up to about 1 eV too narrow in ionic ones."}, "notes": ["HSE06's band edges were sought on its k-mesh, at points where the ground state's bands lie at or near their edges, and where its own levels pointed to a narrower gap. So a place that symmetry doesn't fix is usually taken from those bands, and is only rough.", "Coordinates of k are in the reciprocal axes of the conventional cell."], "caution": "The crystal's structure or ground state is in some doubt; see the notes after the results.", "structure": {"cell": {"a": 3.675, "c": 12.84}, "sites": [["Zr", "2a", 0, 0, 0], ["S", "4f", "1/3", "2/3", 0.1122]], "relaxed_in": "r²SCAN+rVV10", "starting_structure": "a calculated one from the Alexandria database"}, "values": {"band_gap_eV": 1.66, "gap_type": "indirect", "valence_top_at": "near k = (0.1, 0.1, 0)", "conduction_bottom_at": "M", "least_direct_gap_eV": 2.28, "least_direct_gap_at": "near k = (0.24, 0, 0)", "band_gap_with_spin_orbit_eV": 1.65}, "measured": ["Measured on ZrS2 (1T, P-3m1): band gap 1.68 eV.", "Measured on ZrS2 (1T, P-3m1): band gap 1.7 eV.", "Measured on ZrS2 (P-3m1): band gap 1.68 eV (n-type)."], "ground_state": {"method": "r²SCAN+rVV10", "program": "dft", "energy_above_hull_meV_per_atom": 26, "band_gap_eV": 1.15, "magnetic_order": "none"}, "notes_on_the_results": {"notes": ["The gap with spin–orbit coupling is HSE06's, less the 0.01 eV that the coupling takes from the gap in r²SCAN on this structure.", "The remaining notes are on the crystal's structure and ground state.", "The crystal lies 26 meV per atom above another structure of this formula, in space group P-3m1."]}, "run_times": {"this_property": ["HSE06 single point with band energies (6 atoms, 192 k-points, bands at 4 k-points): 16 s on 16 vCPUs (AMD EPYC).", "r²SCAN single point, 2 runs (6 atoms): 7 s (72 k-points) and 11 s (300 k-points) on 4 vCPUs (AMD EPYC).", "r²SCAN single point with band energies, 3 runs (6 atoms, 72 k-points): from 5 s (bands at 20 k-points) to 8 s (bands at 64 k-points) on 4 vCPUs (AMD EPYC), summing to 20 s.", "r²SCAN+SOC single point with band energies (6 atoms, 72 k-points, with a search for the band edges over many further k-points): 6 s on 16 vCPUs (AMD EPYC).", "Together these used 8.4 vCPU-minutes.", "Of these, the runs added for a study of the band edges with spin–orbit coupling (methods run: r²SCAN, r²SCAN+SOC) used 4.1 vCPU-minutes.", "A calculation may also rest on runs that weren't added for it."]}}